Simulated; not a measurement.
{"formula": "C9H14O2", "space_group": "P2_1", "property": "effective masses", "method": {"name": "r²SCAN+rVV10 without spin–orbit coupling or phonons, as the bare bands' conductivity masses, averaged over each edge's carriers at 300 K", "program": "The DFT code and BoltzTraP2 26.3.1"}, "notes": ["A carrier's mass is the harmonic mean over directions.", "The distance to the next band is the least at one k-point, among the states within 0.1 eV of the edge.", "Values are capped at 50 mₑ. A heavier mass is only rough, and the interpolation's noise can make it far too light.", "Coordinates of k are in the reciprocal axes of the conventional cell.", "The remaining notes are on the crystal's structure and ground state.", "In a crystal of molecules, the gap in r²SCAN+rVV10 was typically 35 to 45% narrower than by G₀W₀ in our tests."], "values": {"electron_mass_mₑ": 7.3, "electron_masses_by_direction_mₑ": {"along b": 3.0, "at 2° from a": 15, "at 2° from the normal to the ab plane": "over 50"}, "electron_density_of_states_mass_mₑ": 11, "effective_density_of_conduction_states_at_300_K_per_cm3": 9.6e+20, "conduction_bottom_at": "zone-boundary point k = (0.5, 0.5, −0.5)", "distance_to_the_next_conduction_band_eV": 0.0, "hole_mass_mₑ": 4.8, "hole_masses_by_direction_mₑ": {"along [10−1]": 2.8, "along b": 4.0, "at 27° from [101]": "over 50"}, "hole_density_of_states_mass_mₑ": 7.0, "effective_density_of_valence_states_at_300_K_per_cm3": 4.6e+20, "valence_top_at": "zone-boundary point k = (0, 0, 0.5)", "distance_to_the_next_valence_band_eV": 0.24}, "structure": {"cell": {"a": 5.972, "b": 6.636, "c": 10.022, "beta": 94.59}, "sites": [["C", "2a", 0.0291, 0, 0.1881], ["C", "2a", 0.0795, 0.1059, 0.6871], ["C", "2a", 0.1388, 0.9079, 0.0675], ["C", "2a", 0.1595, 0.6895, 0.3207], ["C", "2a", 0.1811, 0.9221, 0.3084], ["C", "2a", 0.281, 0.622, 0.2002], ["C", "2a", 0.2877, 0.6097, 0.4485], ["C", "2a", 0.3585, 0.808, 0.1312], ["C", "2a", 0.4135, 0.9463, 0.2542], ["H", "2a", 0.039, 0.164, 0.1858], ["H", "2a", 0.0308, 0.8001, 0.0111], ["H", "2a", 0.0751, 0.9418, 0.6787], ["H", "2a", 0.1467, 0.4579, 0.8097], ["H", "2a", 0.1769, 0.1445, 0.7803], ["H", "2a", 0.1674, 0.165, 0.6038], ["H", "2a", 0.1579, 0.9991, 0.4025], ["H", "2a", 0.1908, 0.0225, -0.0018], ["H", "2a", 0.1998, 0.6526, 0.5358], ["H", "2a", 0.2965, 0.4453, 0.4444], ["H", "2a", 0.459, 0.6674, 0.4629], ["H", "2a", 0.4476, 0.1006, 0.2241], ["H", "2a", 0.4535, 0.3699, 0.0169], ["H", "2a", 0.4473, 0.3899, 0.6794], ["O", "2a", 0.3116, 0.4486, 0.1671], ["O", "2a", 0.4789, 0.2598, 0.955]], "relaxed_in": "r²SCAN+rVV10", "starting_structure": "a measured one from the Crystallography Open Database"}, "ground_state": {"method": "r²SCAN+rVV10", "program": "dft", "energy_above_hull_meV_per_atom": 128, "magnetic_order": "none"}, "notes_on_the_results": {"notes": ["Electrons, whose edge lies at the zone-boundary point k = (0.5, 0.5, −0.5): 2.97 mₑ along b, 14.8 at 2° from a and 140 at 2° from the normal to the ab plane, with a harmonic mean of 7.29. Their density-of-states mass, with all bands and valleys, is 11.3 mₑ. Two bands meet at the edge, to within 5 meV.", "Holes, whose edge lies at the zone-boundary point k = (0, 0, 0.5): 2.78 mₑ along [10−1], 4.00 along b and 79 at 27° from [101], with a harmonic mean of 4.82. Their density-of-states mass, with all bands and valleys, is 6.96 mₑ. At the edge's own wavevector, the next band lies 0.48 eV lower. Among the states within 0.1 eV of the edge, that vertical distance falls to about 0.24 eV."], "on_the_method": {"known_error": "We have no test on crystals of molecules or on bands as narrow as its electrons' and holes', whose masses depend strongly on the functional, and whose real carriers often hop as small polarons."}}, "run_times": {"this_property": ["r²SCAN+rVV10 single point with band energies, 6 runs (50 atoms, 24 k-points): from 7 s (bands at 2 k-points) to 57 s (bands at 320 k-points) on 16 vCPUs (AMD EPYC), summing to 3.1 min.", "BoltzTraP2, band interpolation and Boltzmann transport (50 atoms, 4 bands, 489 irreducible k-points): 6 s on 4 vCPUs (Intel Xeon).", "Together these used 50 vCPU-minutes."]}}